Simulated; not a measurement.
{"formula": "Ca2LaNbO6", "space_group": "R3", "property": "point defect", "of": {"defect": "Ca on La's site"}, "method": {"name": "HSE06 supercell at one k-point, with the atoms held where r²SCAN left them after a search in PBEsol, and corrected for its size", "program": "VASP 6.6.1, with our DFT code for the band gap and the permittivities, and pydefect 0.10.1 for the correction", "known_error": "This sort of defect wasn't checked systematically, but donors' levels deeper than 0.1 eV were 0.3 eV from measured ones on average, and anion vacancies' 0.5 eV; it binds localised holes less deeply than our study in r²SCAN, by up to 2 eV in the widest gaps."}, "notes": ["Charges from +1 to −1 were calculated, in a supercell of 60 atoms whose images lie 10.1 Å apart. There, at one mean-value k-point, away from Γ, VASP relaxed nine defect structures with PBEsol, and then, with r²SCAN, the best at each charge that the defect held. A relaxation stops, often at its first step in the second functional, once it is predicted to gain under 4 meV more in the first or 8 meV in the second, and that gain is counted. One that runs out of steps may have up to 50 meV left. The size correction (after Kumagai and Oba) uses a static permittivity of 21.", "This Ca has no valence electron left to give once the defect's charge is −1, so at +1 the further holes are on the host's atoms. Only the nearest neighbours are listed, so longer bonds may be left out.", "In such a compound of Nb, HSE06's gap may be too wide as well as too narrow, and the levels' depths err with it.", "The remaining notes are on the crystal's structure and ground state.", "The crystal lies 60 meV per atom above another structure of this formula, one built by analogy with a form of Ca₂NdNbO₆, in space group Pc.", "In a wide-gap oxide of Ti, V, Nb, Ta, Mo or W, the gap in r²SCAN is typically 0 to 15% below the measured edge of absorption, by our tests."], "caution": "Some of these results are doubtful; see the notes after them.", "values": {"host_band_gap_eV": 5.32, "stable_charges": [1, -1], "transition_levels": [{"charges": "+1/-1", "above_valence_band_eV": 1.01, "below_conduction_band_eV": 4.32}]}, "structure": {"cell": {"a": 5.771, "c": 14.967}, "sites": [["Ca", "3a", 0, 0, 0], ["Ca", "3a", 0, 0, 0.4956], ["La", "3a", 0, 0, 0.2241], ["Nb", "3a", 0, 0, 0.71], ["O", "9b", 0.0163, 0.3926, 0.4383], ["O", "9b", 0.066, 0.6712, 0.2839]], "relaxed_in": "r²SCAN", "starting_structure": "a calculated one from the Alexandria database"}, "ground_state": {"method": "r²SCAN", "program": "our DFT code", "energy_above_hull_meV_per_atom": 60, "magnetic_order": "none"}, "notes_on_the_results": {"notes": ["VASP then ran HSE06 on three of the defect's structures and on the perfect cell, with the atoms held. Those are the states that were stable in r²SCAN or might become so, and the hybrid hasn't tested any other charge. The valence-band top is the perfect cell's highest level, moved by r²SCAN's step from its k-point to the true top, and the gap of 5.3 eV is HSE06's by our DFT code.", "As the Fermi level rises through the gap, the defect's charge goes from +1 to −1. (+1/−1) lies 1.01 eV above the valence-band top and 4.32 eV below the conduction-band bottom. It takes more than one electron at once (negative U), and there the charge 0 lies 0.31 eV higher.", "Counting from the valence-band top, the study from r²SCAN's energies, in the same gap, has (+1/0) unsettled at 0.80 eV; (0/−1) at 1.00 eV. That study's energy at a charge of 0 isn't plain r²SCAN's, whose self-interaction tends to spread a carrier. The trapped hole's energy is taken from its orbital, as calculated in the same structure without that carrier.", "At a charge of −1, it has 6 O at 2.27 to 2.54 Å, where La had 6 O at 2.30 to 2.58 Å. At a charge of +1, it has 6 O at 2.27 to 2.50 Å, where La had 6 O at 2.30 to 2.58 Å, and one O atom has moved 0.8 Å off its site, and two O have formed a bond of 1.51 Å.", "At a charge of +1, HSE06 leaves a force of 0.8 eV/Å, net of any in the perfect cell, on an atom, so that state might gain up to some tenths of an eV by relaxing. With self-interaction taken out, the study in r²SCAN traps a hole 1.00 eV from the valence-band top, at a charge of 0. Methods can differ by half an eV or more on such a carrier, even on one structure."]}, "run_times": {"this_property": ["Our DFT code, r²SCAN single point (10 atoms, 4×4×4 k-mesh): 8 s on 4 vCPUs (AMD EPYC).", "Our DFT code, HSE06 single point with band energies (10 atoms, 50 k-points, bands at 6 k-points): 46 s on 16 vCPUs (AMD EPYC).", "Our DFT code, r²SCAN single point with band energies (10 atoms, 5×5×5 k-mesh, bands at 4 k-points): 9 s on 4 vCPUs (AMD EPYC).", "Our DFT code, r²SCAN DFPT Γ-point phonons, permittivity and Born charges with their ground state (10 atoms, 4×4×4 k-mesh, further k-points of its own for the field's response): 19 s on 16 vCPUs (AMD EPYC).", "pydefect, finite-size charge corrections, 14 runs: 2 to 3 s each on 4 vCPUs, summing to 29 s.", "Its runs, timed or not, include those on the perfect crystal, and the semilocal search for the defect's structures."]}}